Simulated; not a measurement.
{"material": "CuAu(101) on BaO-ended BaSnO₃(001) (cubic perovskite structure)", "family": "metal films on oxides and halides", "design": {"metal": "CuAu(101)", "substrate": "BaSnO3(001):BaO"}, "interface": "CuAu(101) on BaO-ended BaSnO₃(001) (cubic perovskite structure)", "metal_structure": "L1₀", "model": "A clean film on a clean face, at 0 K. It is strained to a common cell with at least six of its atoms to a layer, and never to a smaller one or a multiple of that, even where the two lattices match, so it usually meets the face at many different sites. The work of adhesion is the work to part them, or twice the metal's surface energy if that is less. The contact angle follows from it by the Young–Dupré equation.", "method": "r²SCAN+rVV10 with PAW at 450 eV, in the DFT code. The learned potential PET-MAD searched for the face's reconstruction and the film's placing, and DFT relaxed the lowest that it found, with the ceramic's lower half held and the film's outer layers rigid. There is no dipole correction. Each material's crystal and surface energy, and an insulator's band edges, were calculated once beforehand, and aren't among this design's timed runs.", "check_against_measurements": {"summary": "The work of adhesion was compared with published wetting, mostly read at second hand (Harding 1970, Ogino 1973, Li 1992, Gladkikh 2015, and others). Nearly all is of liquid drops, whose works were divided by 0.78, the median ratio of the liquids' measured tensions to the calculated surface energies. On 46 pairs, changes were 0.73 J/m² off, against 0.84 for predicting none, but changes of substrate alone were no better than predicting none, and Fe, Co and Ni on silica came out about 1 J/m² too low. So the least change is supported only for a change of metal. A single contact angle, fitted to all pairs, does better, at 0.60. Pairs that reacted in the laboratory were left out, though some are allowed here, such as Ti on MgO. The angle was not scored, and the height and the barrier are unchecked. Three pairs that were found later, on Y₂O₃ and BaTiO₃, were missed by 0.4 to 0.6 J/m², and leave those figures nearly as they are. Only 16 of the listed crystals were compared, so the rest are unchecked, as are films of Sb, Bi and compounds.", "properties": {"work of adhesion": {"bar": "missed, with an error in a change of 0.73 J/m² where at most 0.45 was allowed, and 73% of signs right where 80% were needed", "least_change_taken_as_resolved": "0.8 J/m²"}}, "failed": {"a work of adhesion's change between two substrates": "an error in a change of 0.68 J/m², against a bar of 0.45 and 0.60 for predicting no change"}}, "warnings": ["A barrier below about 1 eV may be no barrier at all, since r²SCAN's Fermi level stops near its own conduction edge, which lies up to 0.8 eV below HSE06's.", "The film is perfectly ordered, and none of its elements is let gather at a face. Its contact angle is only formal."], "work_of_adhesion_J_per_m2": 0.78, "work_to_part_J_per_m2": 0.78, "work_to_part_before_sides_relax_J_per_m2": 1.27, "work_to_part_by_PET_MAD_J_per_m2": 0.44, "given_back_as_sides_relax_J_per_m2": {"film": 0.42, "ceramic": 0.07}, "contact_angle_degrees": 116, "metal_surface_energy_J_per_m2": 1.41, "ceramic_surface_energy_mean_of_both_faces_J_per_m2": 1.4, "first_layer_above_highest_ceramic_atom_angstrom": 2.64, "first_layer_to_nearest_ceramic_atom": {"Au–Ba": {"least_angstrom": 3.36, "mean_angstrom": 3.52, "film_atoms": 4, "film_atoms_near_the_least": 4, "near_means_within_angstrom": 0.35}, "Au–O": {"least_angstrom": 3.24, "mean_angstrom": 3.47, "film_atoms": 4, "film_atoms_near_the_least": 4, "near_means_within_angstrom": 0.35}, "Au–Sn": {"least_angstrom": 5.13, "mean_angstrom": 5.31, "film_atoms": 4, "film_atoms_near_the_least": 4, "near_means_within_angstrom": 0.35}, "Cu–Ba": {"least_angstrom": 3.18, "mean_angstrom": 3.22, "film_atoms": 4, "film_atoms_near_the_least": 4, "near_means_within_angstrom": 0.35}, "Cu–O": {"least_angstrom": 1.99, "mean_angstrom": 2.89, "film_atoms": 4, "film_atoms_near_the_least": 2, "near_means_within_angstrom": 0.35}, "Cu–Sn": {"least_angstrom": 4.11, "mean_angstrom": 4.83, "film_atoms": 4, "film_atoms_near_the_least": 2, "near_means_within_angstrom": 0.35}}, "in_the_top_angstrom_of_a_cell_of_the_bare_face": "1 O and 1 Ba", "area_angstrom2": 50.9, "film_principal_strains": [0.0235, -0.0371], "angle_as_laid_between_film_shortest_in_plane_bond_and_face_shortest_repeat_degrees": 11.3, "k_mesh": [5, 3, 1], "electron_barrier_with_HSE06_edges_eV": 0.18, "ceramic_HSE06_gap_on_its_mesh_eV": 2.64, "barrier_range_over_the_middle_atoms_eV": 0.54, "barrier_definition": "The bulk's HSE06 conduction edge, lined up on the electrostatic potential at the slab's middle atoms, less the slab's r²SCAN+rVV10 Fermi level. The range is the span of those atoms' line-ups. That span is between single sites of a thin, relaxed slab, and isn't the mean's error. In 173 test designs the innermost atoms alone moved the mean by at most about 0.25 eV.", "bulk_HSE06_and_r2SCAN_edges_seconds_on_16_CPUs": 5, "crystals": ["CuAu is indexed in P4/mmm, with a = 2.845 Å, c = 3.533 Å, as DFT relaxed it. It started from the Crystallography Open Database's entry 9004223, which PET-MAD relaxed first."], "structure_relaxed_by_PET_MAD": {"cell_angstrom": [[4.118, 4.118, 0.0], [-8.237, 4.118, 0.0], [0.0, 0.0, 26.764]], "elements": ["Ba", "Ba", "Ba", "O", "O", "O", "Sn", "Sn", "Sn", "O", "O", "O", "O", "O", "O", "Ba", "Ba", "Ba", "O", "O", "O", "Sn", "Sn", "Sn", "O", "O", "O", "O", "O", "O", "Cu", "Cu", "Cu", "Cu", "Au", "Au", "Au", "Au", "Cu", "Cu", "Cu", "Cu", "Au", "Au", "Au", "Au", "Cu", "Cu", "Cu", "Cu", "Au", "Au", "Au", "Au", "Cu", "Cu", "Cu", "Cu", "Au", "Au", "Au", "Au"], "positions_angstrom": [[-4.178, 4.176, 11.592], [0.001, 0.001, 11.44], [0.053, 4.062, 11.593], [-1.968, 1.982, 11.79], [-2.136, 6.27, 11.79], [-6.177, 6.175, 11.616], [-2.061, 2.063, 9.624], [-2.056, 6.176, 9.623], [2.06, 2.06, 9.589], [-4.117, 2.061, 9.728], [-4.1, 6.164, 9.59], [-0.016, 2.074, 9.588], [-2.055, 4.12, 9.729], [-6.161, 4.102, 9.586], [2.047, 4.137, 9.592], [-4.118, 4.118, 7.528], [0.0, 0.0, 7.528], [0.0, 4.118, 7.528], [-2.059, 2.059, 7.528], [-2.059, 6.178, 7.528], [2.059, 2.059, 7.528], [-2.059, 2.059, 5.517], [-2.059, 6.177, 5.517], [-6.177, 6.177, 5.517], [0.0, 6.177, 5.5], [-4.118, 6.177, 5.5], [0.0, 2.059, 5.5], [-2.059, 4.118, 5.5], [-6.177, 4.118, 5.5], [2.06, 4.118, 5.5], [-4.519, 4.784, 14.711], [-7.558, 7.809, 14.715], [-2.465, 6.556, 13.725], [-5.792, 9.883, 13.724], [-1.942, 4.145, 14.651], [-4.996, 7.358, 14.572], [0.029, 6.288, 14.652], [-7.121, 5.223, 14.531], [-3.06, 3.266, 16.855], [-6.124, 6.333, 16.785], [-0.958, 5.28, 16.86], [-4.05, 8.411, 16.804], [-3.519, 5.867, 16.808], [-6.6, 8.948, 16.805], [-1.521, 7.858, 16.789], [-8.723, 6.826, 16.802], [-4.726, 4.948, 19.048], [-7.815, 8.037, 19.048], [-2.667, 7.008, 19.048], [-5.756, 10.096, 19.048], [-2.152, 4.434, 19.048], [-5.241, 7.522, 19.048], [-0.093, 6.493, 19.048], [-7.3, 5.463, 19.048], [-3.511, 3.733, 21.264], [-6.6, 6.822, 21.264], [-1.452, 5.792, 21.264], [-4.54, 8.881, 21.264], [-4.026, 6.307, 21.264], [-7.114, 9.396, 21.264], [-1.966, 8.366, 21.264], [-9.174, 7.337, 21.264]]}, "structure_relaxed_by_DFT": {"cell_angstrom": [[4.118, 4.118, 0.0], [-8.237, 4.118, 0.0], [0.0, 0.0, 26.764]], "elements": ["Ba", "Ba", "Ba", "O", "O", "O", "Sn", "Sn", "Sn", "O", "O", "O", "O", "O", "O", "Ba", "Ba", "Ba", "O", "O", "O", "Sn", "Sn", "Sn", "O", "O", "O", "O", "O", "O", "Cu", "Cu", "Cu", "Cu", "Au", "Au", "Au", "Au", "Cu", "Cu", "Cu", "Cu", "Au", "Au", "Au", "Au", "Cu", "Cu", "Cu", "Cu", "Au", "Au", "Au", "Au", "Cu", "Cu", "Cu", "Cu", "Au", "Au", "Au", "Au"], "positions_angstrom": [[-4.182, 4.163, 11.586], [0.001, -0.005, 11.446], [0.049, 4.05, 11.588], [-1.964, 1.966, 11.755], [-2.148, 6.266, 11.749], [-6.187, 6.162, 11.579], [-2.062, 2.054, 9.625], [-2.061, 6.172, 9.623], [2.057, 2.054, 9.58], [-4.12, 2.051, 9.704], [-4.103, 6.159, 9.561], [-0.02, 2.07, 9.557], [-2.064, 4.113, 9.704], [-6.163, 4.095, 9.555], [2.043, 4.13, 9.563], [-4.118, 4.118, 7.528], [0.0, 0.0, 7.528], [0.0, 4.118, 7.528], [-2.059, 2.059, 7.528], [-2.059, 6.178, 7.528], [2.059, 2.059, 7.528], [-2.059, 2.059, 5.517], [-2.059, 6.177, 5.517], [-6.177, 6.177, 5.517], [0.0, 6.177, 5.5], [-4.118, 6.177, 5.5], [0.0, 2.059, 5.5], [-2.059, 4.118, 5.5], [-6.177, 4.118, 5.5], [2.06, 4.118, 5.5], [-4.472, 4.79, 14.687], [-7.515, 7.829, 14.684], [-2.478, 6.499, 13.695], [-5.829, 9.841, 13.7], [-1.9, 4.111, 14.626], [-4.955, 7.364, 14.578], [0.02, 6.297, 14.627], [-7.1, 5.217, 14.536], [-3.009, 3.239, 16.829], [-6.074, 6.306, 16.764], [-0.902, 5.247, 16.841], [-3.992, 8.387, 16.812], [-3.476, 5.847, 16.79], [-6.55, 8.927, 16.782], [-1.464, 7.839, 16.767], [-8.672, 6.809, 16.772], [-4.743, 4.987, 18.998], [-7.832, 8.076, 18.998], [-2.684, 7.046, 18.998], [-5.773, 10.135, 18.998], [-2.169, 4.472, 18.998], [-5.258, 7.561, 18.998], [-0.11, 6.531, 18.998], [-7.317, 5.502, 18.998], [-3.528, 3.772, 21.214], [-6.617, 6.86, 21.214], [-1.469, 5.831, 21.214], [-4.558, 8.92, 21.214], [-4.043, 6.346, 21.214], [-7.131, 9.434, 21.214], [-1.984, 8.405, 21.214], [-9.19, 7.375, 21.214]]}, "run_times": ["search of a film's placings with PET-MAD (62 atoms): 33 s on 16 vCPUs (Intel Xeon).", "r²SCAN+rVV10 relaxation of a slab, 5 runs (30 to 62 atoms): 53 to 309 s each on 16 vCPUs (AMD EPYC).", "r²SCAN+rVV10 levels of a slab (62 atoms): 64 s on 16 vCPUs (Intel Xeon)."]}